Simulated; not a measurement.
{"formula": "Sc4InGa3", "space_group": "Pmm2", "property": "plasma frequency and Fermi velocity", "method": {"name": "r²SCAN", "program": "The DFT code and BoltzTraP2 26.3.1", "known_error": "In our tests on 28 metals, its plasma frequencies missed the measured ones by 13% in the median and were mostly too high, most of all in the magnets Fe and FeSn, at 1.7 and 2.6 times the measured."}, "notes": ["BoltzTraP2 interpolated the bands from 540 irreducible k-points. The sums over the Fermi surface are at 300 K, without spin–orbit coupling. The plasma frequency is Drude's, unscreened. All electrons are taken to have one mean free path λ, which isn't calculated. Correlations that make electrons heavier are left out.", "These are the figures of the magnetic order that is given, and can change much with that order."], "caution": "The crystal's structure or ground state is in some doubt; see the notes after the results.", "values": {"plasma_frequency_eV": 3.26, "rms_fermi_velocity_1e5_m_per_s": 3.45, "resistivity_times_mean_free_path_1e-16_ohm_m2": 17.3, "lowest_plasma_frequency_eV": 2.52, "highest_plasma_frequency_eV": 3.66, "resistivity_times_mean_free_path_along_best_axis_1e-16_ohm_m2": 13.1, "resistivity_times_mean_free_path_along_worst_axis_1e-16_ohm_m2": 28.0, "spin_polarisation_of_current_percent": 21}, "structure": {"cell": {"a": 4.102, "b": 3.949, "c": 10.366}, "sites": [["Sc", "1a", 0, 0, 0], ["Sc", "1b", 0, 0.5, 0.2637], ["Sc", "1c", 0.5, 0, 0.4835], ["Sc", "1d", 0.5, 0.5, 0.7734], ["In", "1a", 0, 0, 0.7111], ["Ga", "1b", 0, 0.5, 0.5359], ["Ga", "1c", 0.5, 0, 0.2083], ["Ga", "1d", 0.5, 0.5, 0.051]], "relaxed_in": "r²SCAN", "starting_structure": "a calculated one from the Alexandria database"}, "ground_state": {"method": "r²SCAN", "program": "dft", "energy_above_hull_meV_per_atom": 53, "magnetic_order": "ferromagnetic", "kind_of_order_is_decided_in_this_method": false}, "notes_on_the_results": {"notes": ["The plasma frequency is 3.66 eV along b, 3.49 along a and 2.52 along c, with a root mean square of 3.26.", "The resistivity times λ is 13.1 × 10⁻¹⁶ Ω m² along b, 16.4 along a and 28.0 along c, with a harmonic mean of 17.3.", "The mean plasma frequency is 2.54 eV for the majority spin and 2.05 eV for the minority spin, which add in squares. In these sums the two spins have 0.40 and 0.32 states per eV and atom, with root-mean-square velocities of 3.59 and 3.26 × 10⁵ m/s. With one relaxation time, the current's spin polarisation is 21%, in favour of the majority spin.", "The remaining notes are on the crystal's structure and ground state.", "The magnetic order is undecided, since the lowest states are too close to rank with confidence. DFT often gives a metal weak moments that the real one lacks, so this one's may not be real."]}, "run_times": {"this_property": ["r²SCAN single point with band energies, 5 runs (8 atoms, 528 k-points, spin-polarised): from 53 s (bands at 231 k-points) to 1.8 min (bands at 540 k-points) on 16 vCPUs, summing to 6.4 min.", "BoltzTraP2, band interpolation and Boltzmann transport, 3 runs (8 atoms, 18 bands): from 4 s (90 irreducible k-points) to 7 s (540 irreducible k-points) on 4 vCPUs (Intel Xeon), summing to 16 s.", "Together these used 1.7 vCPU-hours."]}}